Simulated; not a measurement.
{"formula": "Sr3Hg2", "space_group": "P4/mbm", "property": "surface energy and work function", "of": {"face": "(3 1 0)", "termination": "Hg, with Sr at 0.10 Å beneath it as cut"}, "method": {"name": "r²SCAN on a slab", "program": "dft", "known_error": "In our r²SCAN tests, work functions were 0.2 eV too low on average and up to 0.7 (37 faces of 16 crystals), and five elements' mean surface energies within 21% of measurement; compounds' are untested."}, "notes": ["The surface stress is rough: in our test on one face of a metal, it went from 0.8 to 1.9 N/m with the mesh and the thickness.", "The cut breaks 13.9 Sr–Hg (3.44 to 3.49 Å), 10.8 Sr–Sr (3.92 to 4.07 Å) and 1.5 Hg–Hg (3.49 Å) bonds per nm², for the two new faces together.", "The slab is bare and stoichiometric. A learned potential (PET-OMat) chose its cut and starting positions, from which r²SCAN relaxed it. A reconstruction may have been missed, and no other thickness was tried.", "The values leave out spin–orbit coupling."], "values": {"surface_energy_J_per_m2": 0.49, "work_function_eV": 2.75, "tensile_surface_stress_averaged_over_directions_N_per_m": 0.3, "outer_atoms_move_out_from_slab_middle_A": {"Hg": -0.32}}, "structure": {"cell": {"a": 8.89, "c": 4.604}, "sites": [["Sr", "2a", 0, 0, 0], ["Sr", "4h", 0.1561, 0.6561, 0.5], ["Hg", "4g", 0.3613, 0.8613, 0]], "relaxed_in": "r²SCAN", "starting_structure": "a calculated one from the Materials Project", "slab": {"atoms": 40, "thickness_A": 11.2, "surface_cell": {"a": 4.6, "b": 28.11, "gamma": 90.0}}}, "ground_state": {"method": "r²SCAN", "program": "dft", "energy_above_hull_meV_per_atom": 5, "magnetic_order": "none"}, "run_times": {"this_property": ["The learned potential PET-OMat, first guess at the structure, which DFT may not use (10 atoms): 12 s on 4 vCPUs (AMD EPYC).", "The learned potential PET-OMat, screening and relaxations of candidate slabs, 4 runs (at most 112 atoms): from 28 s (1 face) to 1.9 min (11 faces) on 16 vCPUs, summing to 4.0 min.", "r²SCAN relaxation in a fixed cell, 5 runs (cell with vacuum): from 31 s (20 atoms, 24 k-points, 4 steps) to 89 s (40 atoms, 16 k-points, 5 steps) on 16 vCPUs (AMD EPYC), summing to 4.5 min.", "r²SCAN single point, 7 runs: from 16 s (10 atoms, 672 k-points) to 93 s (40 atoms, 24 k-points, cell with vacuum) on 16 vCPUs (AMD EPYC), summing to 5.7 min.", "r²SCAN single point, 2 runs (10 atoms): 47 s (660 k-points) and 50 s (576 k-points) on 4 vCPUs (AMD EPYC).", "Together these used 3.9 vCPU-hours.", "These runs were for 5 cuts of its faces together."]}}